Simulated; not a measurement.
{"material": "amorphous Ta₅₅Si₄₅ oxide", "family": "amorphous high-κ oxides", "design": {"base": "Ta", "second": "Si", "second_percent": 45, "third": null, "third_percent": 0, "fourth": null, "fourth_percent": 0, "nitrogen": 0}, "nominal_atomic_percent": {"O": 69.47, "Si": 13.74, "Ta": 16.79}, "method": "One cell of this glass, which learned potentials quenched from the melt and DFT then relaxed. One cell's values scatter about the glass's. Springs kept the hot anions from pairing. So fast a quench leaves more disorder than a real glass has, and the composition may really crystallise or unmix. VASP then calculated the cells in r²SCAN+rVV10 at one k-point, without spin. A cell counts as relaxed if no force is over 0.15 eV/Å. A learned potential proposes how the ions follow a strain or a field, and directions in which it slides are pinned. That can leave one cell's modulus a fifth too high. The moduli are Voigt's averages, an upper bound. Neighbours are counted within 1.32 times the cation's usual distance to its three nearest anions, and their means are over the cations. The mean bond length averages each kind of bond's median. The formation energy is from the elements' crystals and molecules, whose runs had their own cutoff and k-meshes, with no correction. The electrons' responses are plain r²SCAN's. The spectrum is of independent electrons on a finer mesh, with the empty bands raised by HSE06's shift. Tauc's line is fitted where α is 30,000 to 200,000 per cm, and no gap is given where it ends well below the cells' lowest transitions. The index is at 633 nm, from ε∞ in a finite field, with that spectrum's dispersion.", "check_against_measurements": {"summary": "Against measurements on dense films and bulk glasses of oxides and oxynitrides, this method's mean error, and its root-mean-square error in a change, were: density 1% low and 5% (45 cases); Young's modulus 18% low and 21% (29 cases); index 1% high and 3% (34 cases); dielectric constant κ 3% low and 37% (76 cases); Tauc gap 13% low and 23% (31 cases, and 1 with no value). Over amorphous materials of all sorts, they were 1% high and 2% for 50 bond lengths, and 1% high and 13% for 53 coordination numbers. No formation energy or thermal conductivity was compared.", "properties": {"density": {"bar": "met", "least_change_taken_as_resolved": "12%"}, "Young's modulus": {"bar": "missed, with an error in a change of 21% (23% among films), against a bar of 11% and 64% for predicting no change", "least_change_taken_as_resolved": "26%"}, "refractive index": {"bar": "missed, with an error in a change of 4.1% among films, against a bar of 3.5% and 19% for predicting no change", "least_change_taken_as_resolved": "7%"}, "dielectric constant κ": {"bar": "missed, with an error in a change of 37% (45% among films), against a bar of 15% and 90% for predicting no change", "least_change_taken_as_resolved": "57%"}, "Tauc gap": {"bar": "missed, with an error in a change of 23%, against a bar of 9% and 39% for predicting no change", "least_change_taken_as_resolved": "26%"}, "mean bond length": {"bar": "missed, with an error in a change of 2.7% among films, against a bar of 2% and 22% for predicting no change", "least_change_taken_as_resolved": "4%"}, "mean coordination number": {"bar": "missed, with an error in a change of 13% (15% among films), against a bar of 10% and 69% for predicting no change", "least_change_taken_as_resolved": "17%"}}}, "atoms_in_the_cell": {"O": 71, "Si": 13, "Ta": 18}, "density_g_per_cm3": 5.311, "youngs_modulus_gpa": 77.756, "mean_coordination": 4.871, "mean_bond_length_angstrom": 1.835, "formation_energy_ev_per_atom": -2.962, "static_dielectric_constant": 9.888, "refractive_index": 1.831, "tauc_gap_ev": 4.854, "bulk_modulus_gpa": 55.509, "shear_modulus_gpa": 30.696, "electronic_dielectric_constant": 3.245, "hse06_gap_between_levels_at_gamma_ev": 4.552, "failures": [], "structure_from_the_learned_potential": {"cubic_cell_side_angstrom": 11.414, "positions_angstrom": {"O": [[10.485, 7.613, 8.548], [7.882, 7.839, 10.56], [9.621, 10.26, 3.579], [7.698, 0.673, 2.544], [0.073, 8.686, 5.004], [4.579, 7.08, 3.883], [11.063, 6.052, 6.578], [5.397, 0.767, 0.508], [5.858, 6.029, 9.598], [2.436, 2.445, 4.402], [7.621, 6.897, 7.546], [10.664, 2.779, 7.614], [6.837, 2.394, 5.88], [1.549, 7.798, 7.155], [8.589, 1.218, 7.512], [1.061, 5.857, 8.906], [10.853, 4.676, 0.54], [5.376, 5.428, 1.035], [6.236, 0.171, 7.127], [5.799, 4.999, 7.013], [0.399, 9.43, 2.249], [9.913, 5.42, 9.29], [9.269, 2.767, 0.798], [3.317, 2.234, 10.703], [2.906, 10.632, 2.788], [9.38, 7.816, 6.221], [8.467, 9.449, 1.052], [5.092, 0.489, 3.51], [3.394, 10.181, 0.031], [7.96, 0.172, 5.09], [4.98, 8.021, 11.179], [1.262, 4.042, 6.48], [7.833, 5.211, 11.374], [2.398, 6.187, 5.252], [6.763, 7.5, 1.676], [6.806, 8.053, 5.28], [11.302, 6.968, 11.105], [3.644, 4.761, 3.425], [5.688, 8.622, 8.458], [4.912, 11.251, 9.281], [8.947, 2.911, 9.541], [7.105, 9.739, 3.219], [11.107, 6.863, 2.495], [1.963, 4.546, 1.318], [8.65, 4.652, 6.386], [0.03, 10.105, 7.815], [2.301, 7.129, 0.274], [1.185, 1.392, 6.489], [3.518, 7.496, 9.077], [7.573, 10.373, 10.044], [10.849, 0.865, 1.961], [6.776, 3.14, 2.19], [7.853, 9.598, 7.291], [10.567, 0.744, 9.327], [0.585, 2.424, 11.018], [1.996, 1.593, 1.714], [3.145, 0.097, 5.277], [0.708, 10.982, 0.255], [0.846, 0.348, 4.037], [8.861, 7.813, 3.145], [3.454, 5.427, 7.724], [2.155, 6.779, 2.694], [4.376, 2.785, 2.208], [2.017, 0.451, 9.718], [10.048, 9.613, 10.375], [6.415, 4.899, 4.151], [4.613, 7.549, 6.411], [1.512, 9.158, 9.848], [0.39, 3.336, 2.858], [4.674, 9.554, 4.621], [1.668, 2.849, 8.676]], "Si": [[7.809, 8.187, 6.545], [8.535, 9.302, 10.858], [9.692, 1.85, 8.533], [7.443, 0.936, 6.405], [7.752, 8.587, 2.264], [11.206, 6.535, 9.59], [3.931, 10.844, 4.029], [1.859, 1.066, 5.07], [0.831, 2.74, 7.3], [3.128, 6.306, 3.835], [1.827, 2.068, 10.05], [5.181, 8.088, 5.019], [8.159, 10.928, 3.626]], "Ta": [[0.899, 6.162, 1.235], [10.611, 8.549, 3.371], [3.096, 8.38, 10.655], [1.106, 11.19, 2.191], [0.214, 10.577, 9.912], [11.326, 8.534, 6.922], [6.901, 4.255, 5.837], [1.77, 5.788, 7.024], [4.897, 6.65, 8.082], [9.442, 6.07, 7.422], [3.915, 0.372, 10.693], [9.261, 4.203, 10.949], [5.416, 4.431, 2.527], [2.357, 3.184, 2.65], [5.998, 1.391, 2.148], [6.464, 10.238, 8.515], [11.095, 2.552, 1.291], [6.405, 6.802, 11.285]]}}, "structure_relaxed_by_dft": {"cubic_cell_side_angstrom": 11.415, "positions_angstrom": {"O": [[10.483, 7.624, 8.543], [7.882, 7.831, 10.558], [9.629, 10.266, 3.579], [7.712, 0.688, 2.553], [0.107, 8.697, 5.001], [4.585, 7.087, 3.862], [11.08, 6.121, 6.555], [5.385, 0.739, 0.516], [5.849, 6.028, 9.607], [2.444, 2.447, 4.414], [7.627, 6.91, 7.534], [10.656, 2.775, 7.622], [6.845, 2.378, 5.889], [1.569, 7.809, 7.172], [8.578, 1.192, 7.524], [1.051, 5.857, 8.901], [10.882, 4.689, 0.512], [5.368, 5.422, 1.012], [6.22, 0.147, 7.133], [5.825, 5.0, 7.036], [0.413, 9.423, 2.256], [9.91, 5.426, 9.284], [9.304, 2.78, 0.819], [3.322, 2.228, 10.694], [2.91, 10.666, 2.779], [9.385, 7.831, 6.214], [8.516, 9.408, 1.072], [5.105, 0.499, 3.531], [3.364, 10.174, 0.042], [7.953, 0.145, 5.102], [4.976, 8.007, 11.209], [1.228, 4.065, 6.472], [7.841, 5.207, 11.375], [2.413, 6.205, 5.245], [6.787, 7.478, 1.686], [6.806, 8.101, 5.282], [11.282, 6.994, 11.104], [3.639, 4.765, 3.419], [5.716, 8.596, 8.448], [4.902, 11.202, 9.299], [8.94, 2.9, 9.546], [7.104, 9.746, 3.201], [11.08, 6.861, 2.483], [1.946, 4.538, 1.317], [8.657, 4.664, 6.394], [0.042, 10.11, 7.817], [2.296, 7.088, 0.242], [1.17, 1.402, 6.487], [3.538, 7.523, 9.065], [7.57, 10.368, 10.082], [10.853, 0.882, 1.972], [6.773, 3.147, 2.14], [7.892, 9.613, 7.322], [10.553, 0.734, 9.323], [0.585, 2.433, 10.999], [1.965, 1.628, 1.707], [3.137, 0.095, 5.286], [0.694, 10.992, 0.256], [0.842, 0.35, 4.035], [8.853, 7.809, 3.21], [3.448, 5.416, 7.736], [2.142, 6.784, 2.681], [4.382, 2.782, 2.243], [1.993, 0.446, 9.715], [10.055, 9.598, 10.372], [6.42, 4.888, 4.156], [4.62, 7.527, 6.397], [1.502, 9.144, 9.862], [0.398, 3.362, 2.896], [4.656, 9.554, 4.608], [1.678, 2.851, 8.659]], "Si": [[7.814, 8.218, 6.546], [8.546, 9.289, 10.87], [9.682, 1.841, 8.532], [7.428, 0.917, 6.411], [7.767, 8.571, 2.285], [11.197, 6.545, 9.589], [3.933, 10.863, 4.031], [1.852, 1.068, 5.072], [0.822, 2.753, 7.293], [3.13, 6.318, 3.818], [1.834, 2.07, 10.038], [5.18, 8.096, 5.009], [8.161, 10.935, 3.624]], "Ta": [[0.882, 6.165, 1.223], [10.613, 8.551, 3.381], [3.1, 8.37, 10.656], [1.095, 11.195, 2.18], [0.213, 10.576, 9.9], [11.338, 8.536, 6.915], [6.912, 4.24, 5.845], [1.767, 5.809, 7.019], [4.907, 6.632, 8.074], [9.442, 6.091, 7.411], [3.908, 0.359, 10.703], [9.27, 4.193, 10.947], [5.432, 4.444, 2.528], [2.371, 3.207, 2.671], [5.999, 1.39, 2.144], [6.471, 10.227, 8.535], [11.147, 2.573, 1.304], [6.408, 6.787, 11.298]]}}, "run_times": ["melt and quench on the learned potential PET-MAD-S 1.6 (with VASP's single points, to correct its pressure), 6 runs (98 to 102 atoms): 6,435 to 6,828 s each on 4 vCPUs (AMD EPYC).", "r²SCAN+rVV10 relaxation in VASP, 6 runs (98 to 102 atoms): 560 to 1,610 s each on 16 vCPUs (AMD EPYC).", "r²SCAN response to a field in VASP, 4 runs (98 to 102 atoms): 1,042 to 2,928 s each on 16 vCPUs (AMD EPYC, Intel Xeon).", "r²SCAN+rVV10 force constants in VASP, 4 runs (98 to 102 atoms): 565 to 1,143 s each on 16 vCPUs (AMD EPYC, Intel Xeon).", "r²SCAN+rVV10 elastic constants in VASP, 6 runs (98 to 102 atoms): 861 to 2,940 s each on 16 vCPUs (AMD EPYC).", "HSE06 levels in VASP, 4 runs (98 to 102 atoms): 181 to 257 s each on 16 vCPUs (AMD EPYC, Intel Xeon).", "r²SCAN optical spectrum in VASP, 4 runs (98 to 102 atoms): 691 to 1,094 s each on 16 vCPUs (AMD EPYC).", "r²SCAN response to a field in VASP (again, by damped steps, as the Born charges had missed their sum rule), 3 runs (98 to 102 atoms): 2,968 to 4,446 s each on 16 vCPUs (AMD EPYC)."]}